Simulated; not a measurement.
{"formula": "MgTi4AlN2", "space_group": "P-6m2", "property": "orbital make-up of the electronic states", "method": {"name": "r²SCAN, with Löwdin's projections of the states", "program": "our DFT code", "known_error": "In our tests on 61 crystals, our DFT code and VASP agreed within 0.05 eV on a centre and 1 point on a share nine times in ten, but another choice of orbitals often changes a share by 10 to 60% of itself, and typically moves a centre by 0.1 eV, or by 0.3 for an early metal's d and 0.7 for a metal's p."}, "notes": ["Our DFT code projects the states on free atoms' orbitals, made orthogonal by Löwdin's method, and our own script averages over energy, so counts and shares are approximate.", "A shell's centre is the mean energy of the middle 80% of its filled states, over all its element's atoms, and its marks are the means around their 10% and 90% points. Its count includes its share of the bonds, so a formally empty shell has one too.", "What a shell has below the lowest energy that is counted, as in the 2s bands of N, O and F, is left out, so its count can be short.", "Energies are from the Fermi level, and states are counted down to −12 eV. A shell may have gaps between its marks, so its centre is a mean and needn't be a level. Weight in a distant band can pull a mark far out, and the centre too.", "Densities of states are of both spins, and are converged to about 5%, except beside narrow peaks and in dips. Those at the Fermi level are averaged over about 0.1 eV, so beside a steep edge they take in its tail.", "The rest of the states lies in shells that aren't named, such as most elements' outer s, or in no orbital, as between the atoms. Most metals' empty p shells aren't projected on, so their neighbours' counts and shares take in part of that weight."], "structure": {"cell": {"a": 3.008, "c": 14.084}, "sites": [["Mg", "1a", 0, 0, 0], ["Ti", "2g", 0, 0, 0.3418], ["Ti", "2h", "1/3", "2/3", 0.1797], ["Al", "1d", "1/3", "2/3", 0.5], ["N", "2i", "2/3", "1/3", 0.259]], "relaxed_in": "r²SCAN", "starting_structure": "a calculated one from the Open Quantum Materials Database"}, "values": {"filled_shells": {"Ti 3d": {"electrons_per_atom": 2.8, "centre_eV": -2.29, "lower_mark_eV": -5.9, "upper_mark_eV": -0.4}, "Al 3p": {"electrons_per_atom": 2.4, "centre_eV": -2.92, "lower_mark_eV": -6.7, "upper_mark_eV": -1.1}, "N 2p": {"electrons_per_atom": 4.1, "centre_eV": -5.55, "lower_mark_eV": -6.7, "upper_mark_eV": -4.6}}, "states_at_the_fermi_level_per_eV_per_atom": 0.5, "mean_states_per_eV_per_atom_in_ranges_from_the_fermi_level": {"−1.5 to 0 eV": 0.59, "−0.3 to 0 eV": 0.47, "0 to 0.3 eV": 0.58, "0 to 1.5 eV": 0.65}, "shares_at_the_fermi_level_percent": {"Ti 3d": 84, "Al 3p": 3, "N 2p": 2, "the rest": 11}, "states_at_the_fermi_level_per_eV_per_atom_of_its_element": {"Ti 3d": 0.84, "Al 3p": 0.12, "N 2p": 0.041}}, "ground_state": {"method": "r²SCAN", "program": "our DFT code", "energy_above_hull_meV_per_atom": 41, "magnetic_order": "none"}, "notes_on_the_results": {"notes": ["Within 1.5 eV of the Fermi level the density of states, per eV and atom and averaged over about 0.1 eV, is highest (1.10) at +1.40 eV. Within 1.5 eV of the Fermi level it is lowest (0.40) at +0.45 eV."]}, "run_times": {"this_property": ["Our DFT code, r²SCAN single point with density of states (8 atoms, 588 k-points, 3,125-point k-mesh for the density of states): 44 s on 4 vCPUs (AMD EPYC)."]}}